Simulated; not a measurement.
{"formula": "Ti2TaNb", "space_group": "P4/mmm", "property": "magnetic ground state among collinear orders", "method": {"name": "r²SCAN", "program": "dft", "known_error": "On metals with no moment on V to Ni or in an f shell in our tests, it told rightly whether a magnet has a net moment or is an antiferromagnet in 4 of 7, gave moments to 7 of 18 that have no magnetic order, and made weak magnets' moments several times too large. Its competing phases and elements may have used any of our builds. Put on one zero, their energies agreed within 0.13 meV per atom in nine of ten, but about one magnetic run in fifty ended in another state."}, "notes": ["The moments are spins alone, and a site's is that within a sphere whose radius is about 0.4 of its atom's shortest bond.", "The values with spin–orbit coupling rest on a further run, with no atom moved and the spins started along c. All the others leave it out.", "r²SCAN can give a metal moments that are too large, or that the real one lacks, and can choose the wrong order."], "caution": "Some of these results are doubtful; see the notes after them.", "structure": {"cell": {"a": 3.274, "c": 6.605}, "sites": [["Ti", "2g", 0, 0, 0.2513], ["Ta", "1c", 0.5, 0.5, 0], ["Nb", "1d", 0.5, 0.5, 0.5]], "relaxed_in": "r²SCAN", "starting_structure": "a calculated one from the Alexandria database"}, "values": {"magnetic_order": "antiferromagnetic", "kind_of_order_is_decided_in_this_method": true, "net_moment_μB_per_formula_unit": 0.0, "site_moments_μB": {"Ti": [0.97, -0.97]}, "with_spin_orbit": {"sizes_of_spin_moments_μB": {"Ti": 0.95}}, "without_it_on_the_same_k_points": {"sizes_of_spin_moments_μB": {"Ti": 0.95}}, "list_of_orders": [{"order": "the ground state's order (spins opposed in all of the Ti–Ti pairs at 3.25 Å and all at 3.31 Å)", "energy_meV_per_magnetic_atom": -48}, {"order": "spins opposed in 4/5 of the Ti–Ti pairs at 3.25 Å and all at 3.31 Å (0.7 μB on Ti)", "energy_meV_per_magnetic_atom": -10.7}, {"order": "spins opposed in all of the Ti–Ti pairs at 3.25 Å and none at 3.31 Å (0.7 μB on Ti)", "energy_meV_per_magnetic_atom": -10.6}, {"order": "no moments", "energy_meV_per_magnetic_atom": 0}]}, "ground_state": {"method": "r²SCAN", "program": "dft", "energy_above_hull_meV_per_atom": 98}, "notes_on_the_results": {"notes": ["By their coarse meshes of k-points, the list's energies can be several meV off.", "Another structure of this formula, one from OQMD in space group F-43m, lies 54 meV per atom below the crystal.", "Spins are opposed in all of the Ti–Ti pairs at 3.28 Å and in all at 3.32 Å. The spins form alternating (112) layers, 1.9 Å apart.", "This is the lowest state found from 12 collinear starts. The list's distances and energies, per Ti, are from rougher runs with fewer k-points, on the structure relaxed from parallel spins. With the two compared states relaxed and with the full k-points, this state lies 56 meV per Ti below the state without moments."]}}